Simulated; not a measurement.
{"formula": "Hf2Ni3Zn", "space_group": "P4mm", "property": "plasma frequency and Fermi velocity", "method": {"name": "r²SCAN", "program": "The DFT code and BoltzTraP2 26.3.1", "known_error": "In our tests on 28 metals, its plasma frequencies missed the measured ones by 13% in the median and were mostly too high, most of all in the magnets Fe and FeSn, at 1.7 and 2.6 times the measured."}, "notes": ["BoltzTraP2 interpolated the bands from 225 irreducible k-points. The sums over the Fermi surface are at 300 K, without spin–orbit coupling. The plasma frequency is Drude's, unscreened. All electrons are taken to have one mean free path λ, which isn't calculated. Correlations that make electrons heavier are left out."], "structure": {"cell": {"a": 3.26, "c": 8.183}, "sites": [["Hf", "1a", 0, 0, 0], ["Hf", "1b", 0.5, 0.5, 0.4688], ["Ni", "1a", 0, 0, 0.3155], ["Ni", "1a", 0, 0, 0.6542], ["Ni", "1b", 0.5, 0.5, 0.143], ["Zn", "1b", 0.5, 0.5, 0.8013]], "relaxed_in": "r²SCAN", "starting_structure": "a calculated one from the Open Quantum Materials Database"}, "values": {"plasma_frequency_eV": 3.52, "rms_fermi_velocity_1e5_m_per_s": 4.17, "resistivity_times_mean_free_path_1e-16_ohm_m2": 17.1, "lowest_plasma_frequency_eV": 2.56, "highest_plasma_frequency_eV": 3.92, "resistivity_times_mean_free_path_along_best_axis_1e-16_ohm_m2": 13.8, "resistivity_times_mean_free_path_along_worst_axis_1e-16_ohm_m2": 32.2}, "ground_state": {"method": "r²SCAN", "program": "dft", "energy_above_hull_meV_per_atom": 72, "magnetic_order": "none"}, "notes_on_the_results": {"notes": ["The plasma frequency is 3.92 eV in the ab plane and 2.56 along c, with a root mean square of 3.52. On their own k-mesh, these sums have 0.40 states per eV and atom at the Fermi level.", "The resistivity times λ is 13.8 × 10⁻¹⁶ Ω m² in the ab plane and 32.2 along c, with a harmonic mean of 17.1."]}, "run_times": {"this_property": ["r²SCAN single point with band energies, 3 runs (6 atoms, 486 k-points): from 18 s (bands at 92 k-points) to 34 s (bands at 320 k-points) on 4 vCPUs (AMD EPYC), summing to 81 s.", "BoltzTraP2, band interpolation and Boltzmann transport, 2 runs (6 atoms, 3 bands): 3 s (225 irreducible k-points) and 4 s (92 irreducible k-points) on 4 vCPUs (AMD EPYC).", "Together these used 5.9 vCPU-minutes."]}}